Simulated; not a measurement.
{"material": "amorphous Mg₀.₉La₀.₁O₁.₀₅ on 4H-SiC", "family": "amorphous insulators on GaN and silicon carbide", "design": {"channel": "4H-SiC", "host": "Mg", "guest": "La", "share": 0.1, "nitrogen": 0}, "what": "one cell of amorphous Mg₀.₉La₀.₁O₁.₀₅", "formula": "La6Mg55O64", "method": "Quenched from the melt with the learned potential PET-MAD, which also gave the vibrations, and relaxed with its cell in r²SCAN (our DFT code). The gap with vibrations is from one snapshot, so its difference from the gap at rest is noisy. A gap is at Γ. It passes over one filled level for every 20 anions, and up to as many empty ones that are spread over fewer than ten atoms. The optical permittivity is from r²SCAN in VASP.", "check_against_measurements": {"summary": "Barriers for holes were compared with 18 photoemission values from three groups, mostly of simple oxides on GaN. A change of insulator within one group's values was 0.63 eV off, against 1.03 eV for predicting no change, but among the metal oxides alone it was hardly better than predicting no change. Barriers for electrons failed the same check (1.6 eV off, no better than no change), and oxynitrides, the interface's own dipole and the other properties are unchecked.", "properties": {"barrier for holes": {"bar": "missed, with an error in a change of 0.63 eV, where 0.5 was allowed and predicting no change gives 1.03", "least_change_taken_as_resolved": "0.65 eV"}}, "failed": {"barrier for electrons": "an error in a change of 1.63 eV, against a bar of 0.50 and 1.60 for predicting no change"}}, "known_limit": "Against 12 measured cases on GaN and SiC, ten of this method's conduction edges were within about 0.8 eV, as often high as low. MgO's was about 3 eV too low, and that of an oxide of Al and Ti 1.5 eV too high. So a change in the barrier for electrons between insulators was no better than predicting none.", "caveats": ["By our own rule, a cell is partly crystallised if its cations' strongest Bragg peak is over half a perfect crystal's. Glassy ones have 0.15 to 0.4 of it, and some lie between.", "The hybrid's gaps of these glasses can miss those of real films by about 2 eV either way. Silica's is 9.9 eV against a measured 8.9 (Afanas'ev and Stesmans, 2000), and MgO's barriers on GaN are 2.3 eV for holes and 0.1 for electrons, against a measured 1.2 and 2.8 (Supardan and colleagues, 2019)."], "quench_ps": 14.1, "partly_crystallised": false, "density_g_cm3": 3.458, "optical_permittivity_zz": 3.083, "gap_ev": {"r2scan": 3.757, "hse06": 4.687, "dielectric_dependent_pbe0": 6.106, "dielectric_dependent_pbe0_with_vibrations": 5.881}, "cations": {"La": {"anions_around": 6.667, "median_bond_angstrom": 2.478}, "Mg": {"anions_around": 4.455, "median_bond_angstrom": 2.009}}, "largest_force_left_ev_angstrom": 0.019, "structure_from_learned_potential": {"lattice_angstrom": [[11.562, 0.0, 0.0], [0.0, 11.562, 0.0], [0.0, 0.0, 11.562]], "sites_fractional": [["Mg", 0.8429, 0.9349, 0.7335], ["O", 0.955, 0.06, 0.4858], ["O", 0.4333, 0.3797, 0.6195], ["O", 0.0067, 0.6111, 0.7757], ["O", 0.153, 0.9955, 0.9559], ["O", 0.3032, 0.7544, 0.3655], ["O", 0.4535, 0.146, 0.0318], ["Mg", 0.3104, 0.5943, 0.4351], ["O", 0.1641, 0.4402, 0.6923], ["Mg", 0.0189, 0.9673, 0.3548], ["O", 0.3893, 0.0559, 0.3042], ["O", 0.6353, 0.0177, 0.1917], ["O", 0.6761, 0.4099, 0.4896], ["O", 0.3751, 0.9139, 0.0365], ["Mg", 0.6867, 0.2532, 0.4409], ["O", 0.5152, 0.6536, 0.086], ["Mg", 0.7614, 0.0352, 0.9569], ["Mg", 0.425, 0.2589, 0.5002], ["Mg", 0.4041, 0.6842, 0.2197], ["Mg", 0.9145, 0.2246, 0.4754], ["O", 0.4575, 0.1339, 0.6126], ["Mg", 0.3896, 0.7641, 0.6637], ["Mg", 0.5983, 0.5093, 0.0638], ["Mg", 0.1819, 0.8789, 0.7989], ["Mg", 0.0622, 0.0427, 0.6117], ["Mg", 0.603, 0.447, 0.8389], ["Mg", 0.2159, 0.8723, 0.0705], ["Mg", 0.8943, 0.8328, 0.179], ["O", 0.8687, 0.3843, 0.7402], ["Mg", 0.8918, 0.2516, 0.0181], ["Mg", 0.2373, 0.8486, 0.5057], ["Mg", 0.9768, 0.4779, 0.6449], ["Mg", 0.781, 0.5367, 0.4566], ["O", 0.45, 0.5598, 0.3382], ["Mg", 0.7933, 0.0961, 0.2019], ["Mg", 0.8833, 0.5985, 0.1824], ["La", 0.0035, 0.7502, 0.5933], ["O", 0.8297, 0.8556, 0.5804], ["O", 0.8167, 0.7844, 0.8166], ["O", 0.3669, 0.348, 0.2016], ["Mg", 0.1496, 0.3456, 0.5403], ["O", 0.9256, 0.6715, 0.0225], ["La", 0.3873, 0.7161, 0.9457], ["O", 0.6474, 0.4664, 0.2144], ["Mg", 0.2462, 0.3716, 0.3199], ["O", 0.1364, 0.0651, 0.2933], ["La", 0.7005, 0.708, 0.6635], ["O", 0.6195, 0.9401, 0.9475], ["O", 0.7623, 0.7271, 0.204], ["O", 0.8056, 0.2257, 0.3212], ["Mg", 0.1618, 0.5752, 0.8328], ["Mg", 0.4961, 0.715, 0.4489], ["O", 0.3501, 0.9551, 0.7929], ["Mg", 0.5541, 0.0968, 0.3152], ["La", 0.3186, 0.3771, 0.0013], ["O", 0.9867, 0.3766, 0.5026], ["O", 0.6407, 0.9757, 0.6957], ["O", 0.219, 0.2105, 0.0768], ["Mg", 0.5077, 0.4021, 0.2856], ["Mg", 0.3142, 0.0729, 0.6767], ["O", 0.5119, 0.7582, 0.7846], ["Mg", 0.1462, 0.7412, 0.2788], ["Mg", 0.3264, 0.0577, 0.9377], ["Mg", 0.5272, 0.9252, 0.8085], ["O", 0.1881, 0.4893, 0.4307], ["O", 0.0655, 0.849, 0.1587], ["O", 0.7404, 0.1841, 0.041], ["Mg", 0.057, 0.4437, 0.1295], ["Mg", 0.5208, 0.992, 0.0729], ["La", 0.8952, 0.4962, 0.9042], ["Mg", 0.5425, 0.9916, 0.5613], ["O", 0.4348, 0.8632, 0.5235], ["O", 0.9784, 0.1312, 0.0942], ["O", 0.0555, 0.5974, 0.2186], ["Mg", 0.4533, 0.2566, 0.7344], ["Mg", 0.6904, 0.1357, 0.7165], ["O", 0.3004, 0.2115, 0.8156], ["O", 0.6478, 0.6468, 0.4626], ["Mg", 0.5455, 0.5, 0.5528], ["O", 0.1337, 0.4996, 0.9912], ["Mg", 0.731, 0.3733, 0.6464], ["O", 0.7024, 0.5505, 0.9383], ["O", 0.6398, 0.515, 0.6951], ["Mg", 0.6788, 0.8841, 0.2891], ["Mg", 0.411, 0.8945, 0.3465], ["O", 0.7714, 0.2104, 0.5858], ["O", 0.6109, 0.2678, 0.7989], ["Mg", 0.7936, 0.3769, 0.2383], ["O", 0.0708, 0.203, 0.6598], ["Mg", 0.0268, 0.4728, 0.363], ["O", 0.0927, 0.3475, 0.2564], ["O", 0.5339, 0.2537, 0.3704], ["Mg", 0.093, 0.191, 0.2029], ["O", 0.532, 0.7886, 0.2943], ["O", 0.2192, 0.0128, 0.5511], ["Mg", 0.3307, 0.4991, 0.6787], ["Mg", 0.1048, 0.1555, 0.9716], ["O", 0.8504, 0.9473, 0.2973], ["O", 0.6412, 0.0024, 0.4265], ["O", 0.332, 0.5448, 0.8436], ["O", 0.2201, 0.7712, 0.6586], ["O", 0.4106, 0.6171, 0.5729], ["O", 0.8291, 0.0901, 0.8084], ["O", 0.8728, 0.5996, 0.5799], ["Mg", 0.9233, 0.2222, 0.7497], ["Mg", 0.1066, 0.6629, 0.0636], ["O", 0.0173, 0.2716, 0.892], ["Mg", 0.806, 0.9824, 0.4704], ["Mg", 0.6316, 0.633, 0.2797], ["O", 0.8927, 0.4071, 0.0939], ["La", 0.714, 0.7581, 0.9899], ["O", 0.0229, 0.9122, 0.7322], ["O", 0.8643, 0.506, 0.3193], ["O", 0.2625, 0.7124, 0.1298], ["Mg", 0.5893, 0.2364, 0.9775], ["Mg", 0.2485, 0.0982, 0.4063], ["O", 0.2668, 0.2595, 0.4466], ["Mg", 0.0098, 0.9718, 0.0517], ["Mg", 0.3557, 0.1725, 0.1738], ["Mg", 0.1499, 0.2919, 0.7753], ["O", 0.1541, 0.751, 0.9164], ["O", 0.8541, 0.9161, 0.0348], ["Mg", 0.9766, 0.7554, 0.873], ["O", 0.5168, 0.3932, 0.9763], ["O", 0.0837, 0.8207, 0.4214]]}, "structure_after_r2scan": {"lattice_angstrom": [[11.53, 0.098, 0.296], [0.098, 11.308, 0.156], [0.296, 0.156, 11.774]], "sites_fractional": [["Mg", 0.8413, 0.9304, 0.7284], ["O", 0.9807, 0.0595, 0.4614], ["O", 0.4268, 0.3619, 0.6133], ["O", 0.0184, 0.6132, 0.7801], ["O", 0.146, 0.0197, 0.9289], ["O", 0.3298, 0.7553, 0.3826], ["O", 0.4594, 0.1672, 0.0247], ["Mg", 0.3193, 0.5812, 0.4353], ["O", 0.1569, 0.4249, 0.6663], ["Mg", 0.0264, 0.9444, 0.3396], ["O", 0.4034, 0.0592, 0.3023], ["O", 0.6476, 0.0216, 0.1796], ["O", 0.6869, 0.3887, 0.5339], ["O", 0.3605, 0.9485, 0.0684], ["Mg", 0.6815, 0.2506, 0.4498], ["O", 0.5004, 0.6686, 0.0751], ["Mg", 0.7573, 0.0477, 0.953], ["Mg", 0.4149, 0.2435, 0.4977], ["Mg", 0.4163, 0.694, 0.2306], ["Mg", 0.9063, 0.216, 0.4594], ["O", 0.453, 0.1116, 0.6072], ["Mg", 0.3845, 0.7179, 0.6947], ["Mg", 0.5905, 0.5181, 0.0619], ["Mg", 0.174, 0.8983, 0.8069], ["Mg", 0.0677, 0.037, 0.6007], ["Mg", 0.5307, 0.5619, 0.8456], ["Mg", 0.2249, 0.9104, 0.1734], ["Mg", 0.8948, 0.8308, 0.1668], ["O", 0.8571, 0.3758, 0.7438], ["Mg", 0.8923, 0.2653, 0.0223], ["Mg", 0.2375, 0.8329, 0.5013], ["Mg", 0.974, 0.4594, 0.6405], ["Mg", 0.7835, 0.517, 0.4773], ["O", 0.458, 0.5536, 0.3395], ["Mg", 0.8099, 0.09, 0.195], ["Mg", 0.8742, 0.5921, 0.175], ["La", 0.0039, 0.7433, 0.5999], ["O", 0.84, 0.8583, 0.572], ["O", 0.8157, 0.7744, 0.811], ["O", 0.3661, 0.3466, 0.1996], ["Mg", 0.1339, 0.307, 0.5436], ["O", 0.9243, 0.6808, 0.0211], ["La", 0.3598, 0.7683, 0.9734], ["O", 0.6433, 0.4653, 0.2053], ["Mg", 0.2369, 0.3758, 0.3103], ["O", 0.1604, 0.0392, 0.2722], ["La", 0.6964, 0.7188, 0.6565], ["O", 0.6128, 0.9495, 0.9453], ["O", 0.7608, 0.7269, 0.201], ["O", 0.7979, 0.2215, 0.315], ["Mg", 0.1694, 0.5995, 0.8502], ["Mg", 0.4927, 0.7067, 0.4572], ["O", 0.3609, 0.9549, 0.8122], ["Mg", 0.5693, 0.1074, 0.3043], ["La", 0.3239, 0.3773, 0.9977], ["O", 0.9833, 0.3659, 0.494], ["O", 0.6524, 0.9539, 0.6959], ["O", 0.2207, 0.2029, 0.0804], ["Mg", 0.5015, 0.3988, 0.2789], ["Mg", 0.3477, 0.9754, 0.642], ["O", 0.5139, 0.7432, 0.8077], ["Mg", 0.1526, 0.6855, 0.3023], ["Mg", 0.3196, 0.075, 0.9403], ["Mg", 0.5325, 0.9177, 0.8099], ["O", 0.1794, 0.5245, 0.3852], ["O", 0.0605, 0.8598, 0.1554], ["O", 0.7394, 0.2063, 0.0194], ["Mg", 0.0596, 0.4506, 0.1227], ["Mg", 0.5231, 0.0122, 0.0732], ["La", 0.881, 0.5107, 0.8957], ["Mg", 0.57, 0.9903, 0.5616], ["O", 0.4582, 0.8577, 0.5505], ["O", 0.9751, 0.1358, 0.1002], ["O", 0.0391, 0.5982, 0.2131], ["Mg", 0.4444, 0.2343, 0.7289], ["Mg", 0.6978, 0.1215, 0.7056], ["O", 0.2993, 0.2417, 0.8388], ["O", 0.6451, 0.6288, 0.4734], ["Mg", 0.5447, 0.4882, 0.5615], ["O", 0.1579, 0.5125, 0.9991], ["Mg", 0.6955, 0.3787, 0.7006], ["O", 0.6951, 0.574, 0.9378], ["O", 0.6145, 0.5312, 0.7062], ["Mg", 0.687, 0.8794, 0.2814], ["Mg", 0.4535, 0.9077, 0.3739], ["O", 0.7639, 0.1424, 0.5498], ["O", 0.6049, 0.2447, 0.7807], ["Mg", 0.7862, 0.3754, 0.2335], ["O", 0.0709, 0.1928, 0.6663], ["Mg", 0.0134, 0.4694, 0.3538], ["O", 0.0858, 0.3434, 0.2505], ["O", 0.5369, 0.2591, 0.375], ["Mg", 0.0944, 0.1814, 0.204], ["O", 0.5464, 0.7809, 0.3024], ["O", 0.2264, 0.0014, 0.5331], ["Mg", 0.319, 0.4784, 0.674], ["Mg", 0.1067, 0.1741, 0.9759], ["O", 0.8555, 0.9431, 0.293], ["O", 0.6305, 0.9853, 0.4097], ["O", 0.3389, 0.5729, 0.8133], ["O", 0.2367, 0.7995, 0.6687], ["O", 0.4003, 0.6014, 0.5727], ["O", 0.828, 0.0854, 0.8005], ["O", 0.8751, 0.593, 0.5872], ["Mg", 0.9284, 0.2176, 0.7663], ["Mg", 0.0999, 0.695, 0.0761], ["O", 0.0159, 0.2852, 0.8939], ["Mg", 0.8125, 0.9922, 0.4621], ["Mg", 0.6456, 0.6205, 0.2973], ["O", 0.8925, 0.4219, 0.093], ["La", 0.7086, 0.7683, 0.9942], ["O", 0.0189, 0.907, 0.7299], ["O", 0.844, 0.5035, 0.3231], ["O", 0.2592, 0.7294, 0.1599], ["Mg", 0.5913, 0.2591, 0.9513], ["Mg", 0.2517, 0.0906, 0.3936], ["O", 0.2582, 0.2574, 0.4351], ["Mg", 0.0172, 0.974, 0.0347], ["Mg", 0.359, 0.1709, 0.1689], ["Mg", 0.1523, 0.2883, 0.7725], ["O", 0.1499, 0.7615, 0.9187], ["O", 0.8562, 0.9277, 0.0279], ["Mg", 0.9751, 0.7645, 0.8704], ["O", 0.5141, 0.4202, 0.9568], ["O", 0.0916, 0.7991, 0.4204]]}, "run_times": ["r²SCAN and HSE06 on the channel's crystal in our DFT code (8 atoms): 8 s on 16 vCPUs (Intel Xeon).", "melt, quench and vibrations of the glass with PET-MAD, 6 runs (125 atoms): 1,093 to 1,283 s each on 4 vCPUs (Intel Xeon).", "r²SCAN relaxation of the glass in our DFT code, 6 runs (125 atoms): 181 to 916 s each on 16 vCPUs (AMD EPYC, Intel Xeon).", "levels of the glass in our DFT code, once with HSE06 and twice with dielectric-dependent PBE0, 6 runs (125 atoms): 374 to 967 s each on 16 vCPUs (AMD EPYC, Intel Xeon).", "melt and quench of the insulator on the channel with PET-MAD, 10 runs (297 atoms): 786 to 1,968 s each on 16 vCPUs (AMD EPYC, Intel Xeon).", "r²SCAN relaxation of the stack in our DFT code, 10 runs (393 atoms): 232 to 644 s each on 16 vCPUs (Intel Xeon)."]}